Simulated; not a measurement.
{"formula": "CuPt2F12", "space_group": "P-1", "property": "lattice thermal conductivity", "of": {"temperature_K": 300}, "method": {"name": "the phonons' Boltzmann equation with three-phonon, four-phonon and isotope scattering but none by electrons or spins, and wave-like tunnelling between branches, on forces from r²SCAN+rVV10", "program": "The DFT code, phono3py 4.13 and FourPhonon 1.3, with our own scripts for the force constants", "known_error": "In our test on six metals, against the lattice's part in published calculations that have the electrons' scattering, three came within 15% and three were about 2 to 4 times too high, and four carbides and nitrides that we checked for their high values were 4 to 9 times too high."}, "notes": ["The crystal is taken as perfectly ordered, and any mixing of its elements on one kind of site, as in a solid solution, would usually lower the conductivity, and greatly if their masses differ widely.", "The conductivity is a mean over directions, for the perfect lattice as it is at 0 K, whether or not that survives to this temperature.", "The force constants were fitted to the forces in 142 randomly displaced supercells, without the long-range forces of Born charges, which need a gap.", "Across weak bonds the value is the least sure: in three layered crystals, other random supercells moved it by 11 to 24%, and the ratio of the best direction to the worst by up to 37%.", "The forces are those of the ferromagnetic state that was calculated, at 0 K. Heat that the spins carry is left out, and so is their scattering of phonons. That scattering would lower the lattice's part, above all where the spins are disordered.", "The strongest bonds set the cubic forces' share, which says little of a loosely held atom.", "The carriers' medians are weighted by the heat that each mode carries, and that of the free path needn't be the product of the other two. These medians follow whichever modes still carry the heat, so more scattering can raise them.", "The carriers' speed along a direction is only its part that way, and the figures that name no direction are of the mean.", "Branches are counted from the lowest at each wavevector.", "The phonons' mesh has 495 wavevectors, and a listed mode's share of the heat is that of all its equivalent wavevectors together. The modes nearest Γ also stand for the longer waves that the mesh misses, so their shares, and those of the lowest frequencies, depend on the mesh.", "Tunnelling between branches is in the conductivity, and is left out of the shares of the heat and of the medians.", "An element's sites are numbered in the order in which the structure lists them.", "The heat capacity and the diffusivity too are the vibrations' alone.", "The supercells' electrons are smeared by 0.2 eV, which weakens any anomaly that comes from the Fermi surface.", "Wavevectors q are in the reciprocal axes of the conventional cell.", "The values leave out spin–orbit coupling.", "The remaining notes are on the crystal's structure and ground state.", "Without a U, r²SCAN+rVV10 can turn an insulating oxide or halide with moments into a metal.", "r²SCAN+rVV10 can give a metal moments that are too large, or that the real one lacks, and can choose the wrong order."], "values": {"conductivity_W_per_m_K": 2.1, "conductivity_by_axis_W_per_m_K": {"a": 2.3, "b": 2.8, "c": 1.4}, "principal_conductivities_W_per_m_K": [1.2, 2.3, 2.8], "isotopically_pure_conductivity_W_per_m_K": 2.1, "conductivity_in_100_nm_grains_W_per_m_K": 1.7, "conductivity_by_axis_within_one_100_nm_grain_W_per_m_K": {"a": 1.9, "b": 2.2, "c": 1.1}, "frequency_below_which_heat_is_carried_in_100_nm_grains_cm-1": {"50%": 44, "90%": 150}, "percent_of_heat_by_the_lowest_three_branches_in_100_nm_grains": 80, "lattice_thermal_diffusivity_mm2_per_s": 0.75, "isochoric_heat_capacity_MJ_per_m3_K": 2.82, "heat_carriers": {"median_free_path_nm": 20, "median_speed_km_per_s": 1.8, "median_lifetime_ps": 9.6, "percent_of_heat_capacity_that_carries_half_the_heat": 1.1}, "heat_carriers_along_the_best_direction": {"median_speed_km_per_s": 1.6, "median_lifetime_ps": 9.5, "percent_of_heat_capacity_that_carries_half_the_heat": 0.63}, "heat_carriers_along_the_worst_direction": {"median_speed_km_per_s": 0.98, "median_lifetime_ps": 13, "percent_of_heat_capacity_that_carries_half_the_heat": 0.4}, "frequency_below_which_heat_is_carried_cm-1": {"50%": 39, "90%": 92}, "percent_of_heat_by_frequency_cm-1": {"0 to 25": 19, "25 to 50": 47, "50 to 75": 20, "75 to 100": 4, "100 to 125": 1, "125 to 150": 1, "150 to 175": 1, "175 to 200": 2, "200 to 225": 2, "over 225": 3}, "percent_of_heat_by_branch": {"1": 26, "2": 32, "3": 26, "4": 2, "5": 2, "6": 2, "7 to 45": 10}, "modes_that_carry_the_most_heat": [{"branch": 3, "at": "q = (1/11, 1/9, 0)", "equivalent_wavevectors": 2, "frequency_cm-1": 28, "speed_km_per_s": 3.5, "lifetime_ps": 29, "percent_of_heat": 3.1}, {"branch": 3, "at": "q = (0, 1/9, 0)", "equivalent_wavevectors": 2, "frequency_cm-1": 29, "speed_km_per_s": 3.4, "lifetime_ps": 30, "percent_of_heat": 3.0}, {"branch": 3, "at": "q = (1/11, 0, 0)", "equivalent_wavevectors": 2, "frequency_cm-1": 22, "speed_km_per_s": 3.1, "lifetime_ps": 25, "percent_of_heat": 2.0}, {"branch": 2, "at": "q = (1/11, 1/9, 0)", "equivalent_wavevectors": 2, "frequency_cm-1": 15, "speed_km_per_s": 1.9, "lifetime_ps": 50, "percent_of_heat": 1.6}, {"branch": 2, "at": "q = (1/11, 0, 0)", "equivalent_wavevectors": 2, "frequency_cm-1": 13, "speed_km_per_s": 1.9, "lifetime_ps": 50, "percent_of_heat": 1.4}, {"branch": 2, "at": "q = (0, 0, 1/5)", "equivalent_wavevectors": 2, "frequency_cm-1": 16, "speed_km_per_s": 2.0, "lifetime_ps": 32, "percent_of_heat": 1.3}, {"branch": 2, "at": "q = (0, 1/9, 0)", "equivalent_wavevectors": 2, "frequency_cm-1": 18, "speed_km_per_s": 2.1, "lifetime_ps": 34, "percent_of_heat": 1.3}, {"branch": 3, "at": "q = (0, 1/9, 1/5)", "equivalent_wavevectors": 2, "frequency_cm-1": 32, "speed_km_per_s": 3.1, "lifetime_ps": 13, "percent_of_heat": 1.1}], "heat_capacity_weighted_anharmonic_linewidth_percent_of_frequency": 3.0, "cubic_forces_at_classical_thermal_displacements_percent_of_harmonic": 17, "four_phonon_percent_of_heat_carrying_phonons_scattering": 13, "tunnelling_percent_of_conductivity": 10}, "structure": {"cell": {"a": 4.842, "b": 5.283, "c": 8.258, "alpha": 73.67, "beta": 89.55, "gamma": 63.22}, "sites": [["Cu", "1a", 0, 0, 0], ["Pt", "2i", 0.2518, 0.5052, 0.7479], ["F", "2i", 0.0394, 0.2511, 0.4465], ["F", "2i", 0.0355, 0.2492, 0.1231], ["F", "2i", 0.0439, 0.2502, 0.794], ["F", "2i", 0.4468, 0.7469, 0.7033], ["F", "2i", 0.4561, 0.7505, 0.0418], ["F", "2i", 0.4812, 0.7404, 0.3693]], "relaxed_in": "r²SCAN+rVV10", "starting_structure": "a guess, made by putting other elements into another crystal's structure, and relaxing or resizing it with learned potentials"}, "ground_state": {"method": "r²SCAN+rVV10", "program": "dft", "energy_above_hull_meV_per_atom": 0, "magnetic_order": "ferromagnetic"}, "notes_on_the_results": {"notes": ["The direction of the lowest principal value lies 5° from the normal to a and b.", "In r²SCAN+rVV10 the crystal has no gap, or one of under 0.1 eV. Heat that electrons carry, which is most of a good metal's, is left out, and so is their scattering of phonons. In our test, InAs, InSb and black phosphorus, whose calculated gaps are under 0.1 eV, came within 13% of their measured conductivities. Cu, TiC and θ-TaN came within 15% of the lattice's part in published calculations that have that scattering, but W was 4 times as high. Al was about 2 to 3.5 times as high as published even without it. TiN, HfN, TaC and NbC, which were checked for their high values, were 4 to 9 times as high as published lattice parts.", "The conductivity would be 15% higher without four-phonon scattering, and 2% lower in the relaxation-time approximation.", "Our own correction for the longest sound waves, which phono3py's mesh samples poorly, gives 12% of the conductivity.", "The grains' walls are taken to scatter every phonon. The conductivity in grains includes 0.21 W/(m K) of tunnelling, which was calculated again with the walls' scattering added to the modes' widths. The values by axis within one grain include tunnelling.", "Tunnelling isn't calculated again for the mean values without four-phonon scattering and with one isotope of each element, but is held at 0.21 W/(m K).", "By the fitted force constants, the lowest optical mode at Γ is 70 cm⁻¹, with 62% of its kinetic energy on Pt and 38% on F (12% on F1); and the lowest mode of the waves that double the cell, at q = (0, 0, 1/2), is 27 cm⁻¹, with 57% of its kinetic energy on Pt, 32% on F and 11% on Cu. Under 40 cm⁻¹ the fit can be off by tens of cm⁻¹, and can hide a weak instability. A mode can be low because its atoms are heavy, so these shares needn't show which atom is held most loosely.", "A separate calculation of its harmonic spectrum, by frozen waves, found no imaginary mode at its own wavevectors."]}, "run_times": {"this_property": ["Drawing of randomly displaced supercells: 2 s on 4 vCPUs (Intel Xeon).", "r²SCAN+rVV10 single point, 146 runs (spin-polarised): from 22 s (45 atoms, 25 k-points) to 3.3 min (75 atoms, 4×4×4 k-mesh) on 16 vCPUs (AMD EPYC), summing to 2.7 h.", "phono3py and FourPhonon, phonon Boltzmann transport with three-phonon scattering and randomly sampled four-phonon processes, after a fit of force constants to given forces (15 atoms, 495 three-phonon q-points): 9.3 min on 16 vCPUs (AMD EPYC).", "Together these used 45 vCPU-hours."]}}